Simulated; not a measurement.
{"what": "The least recoil energy that knocks Si off a surface, as in sputtering and in the ion step of plasma atomic layer etching", "surface": "bare C54-TiSi₂(001)", "kick": "It's given to the Si atom, along the outward normal.", "series": "Other records change the material, its ending, the modifier, its coverage, the kicked atoms or the angle.", "method": "Born–Oppenheimer molecular dynamics in plane-wave PAW DFT, with r²SCAN in VASP, a cutoff of 400 eV and no dipole correction. It has a shifted 2×2 mesh, Gaussian smearing of 0.2 eV, whose free energy it follows, and the PAW files Si and Ti_pv.", "search": "The kicked atoms are given one common velocity, and the rest start still, at 0 K. Velocity Verlet moves them on VASP's forces, with no thermostat and a time step that keeps each move under about 0.1 Å. As bonds stretch, the electrons are solved again from spin-polarised starts, and a lower state is taken. A trial near the threshold then goes back to about where that state became the lower. The energy that it still gains is added to the outward motion of the kicked atoms and their ligands. A trial ends once the leading atom has turned back, or has come clear, with whatever it carries, by 2.5 Å more than the covalent radii's sum and at least 4 Å, or by 0.8 Å less once it's over the whole slab and pulled by under 0.2 eV/Å. One that does neither in 1.6 ps or 700 steps, or that nears the slab's next image, counts as not leaving. One that is clear counts as leaving if it has energy to spare. That is its kinetic energy along the normal, less the binding that remains and the numerical drift of the total energy, of which a hot molecule, or one with atoms that weren't kicked, is charged only its rise's share. The binding comes from the slab and the fragment calculated apart, each neutral and as it stands. Kicks are tried until one that takes it off and one that doesn't lie within 6%. That assumes that a stronger kick never does less, which can fail where the atom runs into others or can take them with it. Where that seemed likely, a weaker kick was tried too.", "limits": "This is one site and one direction, and counts only the first flight. What leaves is taken to be neutral, and the electrons stay in their lowest state that was found. Their total spin is free to change, which a real flight may be too quick for, and would then cost more. There are no vibrations, which would spread the threshold, and no spin–orbit coupling, which would lower it for a heavy open-shell atom. It isn't the ion energy at which sputtering begins, since an ion passes on only part of its energy, and that has to be turned outwards.", "check_against_measurements": "Three thresholds in r²SCAN were checked against electron-beam damage. A threshold's largest part is the energy to free an atom, which was checked by 24 elements' cohesive energies, without zero-point or spin–orbit terms. In r²SCAN those are a mean of 0.36 eV (6%) off, and the differences between elements 0.51 eV (25%), of which 94% have the right sign. The three thresholds meet the marks that were set beforehand, and those differences miss theirs, of 20%. Neither check has a surface of this sort, so it's unchecked.", "slab": "Ti₃₂Si₆₄, over 157 Å². The slab was cut from the bulk crystal, with 4 atomic layers. The lowest 2 are held at the bulk's places. This four-layer slab takes a slight (2×1) distortion, which is calculated and not a measured one. A search found a rearranged form of the unmodified surface that r²SCAN+rVV10 puts 1.05 eV a cell lower, which wasn't used. Its lattice is r²SCAN+rVV10's, from our DFT code. Its free atoms were relaxed in r²SCAN in VASP, to a largest force of 0.03 eV/Å.", "threshold_in_r²SCAN": {"eV": 5.79, "between_eV": [5.639, 5.949], "found": "as the middle of those two kicks, to within 2.7%", "the_Si_leaves_just_above_it_as": "Si", "ratio_to_the_frozen_removal_energy": 1.07}, "the_kicked_atoms": {"about": "In r²SCAN, before the kick. Bonds are judged by distance, up to 1.25 times the covalent radii's sum, but none is counted between a compound's cations, and only one for an H on a non-metal. Bader's charges scatter by about 0.1 e between like atoms.", "kicked_mass_Da": 28.1, "depth_of_the_Si_under_the_highest_atom_Å": 0.0, "bonds_to_the_rest_Å": {"Si–Ti": [2.55, 2.7, 2.79, 2.8], "Si–Si": [2.5, 2.6, 2.71]}, "Bader_charges_e": {"the_kicked_Si": -0.56, "mean_of_the_atoms_that_hold_it": {"Si": -0.6, "Ti": 1.18}}}, "frozen_removal_energy": {"about": "The energy to take the kicked atoms far away with every atom frozen, theirs and the slab's, as single points on the r²SCAN structure. The slab and the free atoms are each neutral, and each the lowest that a few starting spins led to. The other methods start from r²SCAN's electronic states, and only rVV10 has long-range dispersion. Nothing relaxes, so it's more than a desorption energy.", "eV": {"r²SCAN": 5.42, "r²SCAN+rVV10": 5.64, "PBEsol": 6.12, "RPBE": 4.98}, "the_methods": "agree that it costs energy", "spread_eV": 1.13, "spread_%_of_r²SCAN's": 20.9, "moments_in_r²SCAN_μB": {"free Si": 2, "the slab that is left": 0.0}}, "trials_in_r²SCAN": [{"kick_eV": 5.639, "outcome": "the Si turned back", "after_fs": 214, "steps_calculated": 78, "highest_rise_Å": 4.16, "gained_by_changes_of_spin_state_eV": 0.03, "drift_of_the_total_energy_%_of_the_kick": -0.6}, {"kick_eV": 5.949, "outcome": "Si leaves", "after_fs": 151, "steps_calculated": 64, "highest_rise_Å": 4.68, "kinetic_energy_along_the_normal_eV": 0.22, "binding_that_remains_eV": 0.19, "spare_eV": 0.07, "gained_by_changes_of_spin_state_eV": 0.03, "drift_of_the_total_energy_%_of_the_kick": -0.6}, {"kick_eV": 7.888, "outcome": "Si leaves", "after_fs": 86, "steps_calculated": 53, "highest_rise_Å": 4.63, "kinetic_energy_along_the_normal_eV": 2.4, "binding_that_remains_eV": 0.19, "spare_eV": 2.24, "gained_by_changes_of_spin_state_eV": 0.02, "drift_of_the_total_energy_%_of_the_kick": -0.4}], "the_slowest_flight_that_left": {"about": "In r²SCAN, after the kick of 5.949 eV. The rise, the kinetic energy and the pull are along the normal, for the centre of mass of the kicked atoms with any ligands that hung on them, less any that have broken away. Their moment is that within the PAW spheres, which hold only part of it.", "columns": ["fs", "rise_Å", "kinetic_energy_eV", "the_cell's_potential_energy_eV", "pull_back_eV_per_Å", "moment_μB"], "rows": [[8.43, 0.53, 5.51, 0.43, 1.26, 0.0], [17.45, 1.07, 4.8, 1.1, 1.37, 0.0], [25.5, 1.51, 4.12, 1.72, 1.72, 0.0], [36.18, 2.04, 3.06, 2.71, 2.23, 0.0], [48.9, 2.57, 1.99, 3.71, 1.75, 0.34], [64.62, 3.08, 1.25, 4.42, 1.14, 0.5], [80.44, 3.5, 0.83, 4.82, 0.86, 0.55], [107.01, 4.05, 0.45, 5.13, 0.54, 0.58], [138.81, 4.53, 0.25, 5.16, 0.28, 0.59]], "hardest_pull_eV_per_Å": 2.32, "at_a_rise_of_Å": 2.31, "as_Si_comes_clear": {"angle_from_the_normal_deg": 44, "kinetic_energy_of_its_sideways_motion_eV": 0.21, "kinetic_energy_of_the_slab_eV": 0.33, "largest_move_of_an_atom_of_the_slab_Å": 0.26}}, "least_energy_of_a_particle_that_could_give_the_kick": {"about": "By the kinematics of one elastic head-on collision, from the r²SCAN threshold. They hold only for one direct hit from behind the atom, as by an electron that has crossed a thin foil, and aren't thresholds for a plasma's ions.", "an_ion_eV": {"He": 13.3, "Ne": 5.95, "Ar": 5.98, "Kr": 7.7, "Xe": 9.98}, "an_electron_keV": 69.4}, "tests_of_the_method": {"The frozen removal energy in r²SCAN on a Γ-centred 3×3 mesh": {"eV": 5.38, "difference_eV": -0.04, "difference_%": -0.6}}, "structure": {"about": "In Å, with atoms counted from 0.", "cell": [[12.547, 0.0, 0.0], [-1.763, 12.492, 0.0], [0.0, 0.0, 20.5]], "symbols": ["Ti", "Ti", "Ti", "Ti", "Ti", "Ti", "Ti", "Ti", "Si", "Si", "Si", "Si", "Si", "Si", "Si", "Si", "Si", "Si", "Si", "Si", "Si", "Si", "Si", "Si", "Ti", "Ti", "Ti", "Ti", "Ti", "Ti", "Ti", "Ti", "Si", "Si", "Si", "Si", "Si", "Si", "Si", "Si", "Si", "Si", "Si", "Si", "Si", "Si", "Si", "Si", "Ti", "Ti", "Ti", "Ti", "Ti", "Ti", "Ti", "Ti", "Si", "Si", "Si", "Si", "Si", "Si", "Si", "Si", "Si", "Si", "Si", "Si", "Si", "Si", "Si", "Si", "Ti", "Ti", "Ti", "Ti", "Ti", "Ti", "Ti", "Ti", "Si", "Si", "Si", "Si", "Si", "Si", "Si", "Si", "Si", "Si", "Si", "Si", "Si", "Si", "Si", "Si"], "positions": [[3.15, 5.465, 2.0], [6.727, 2.342, 2.0], [-0.428, 8.588, 2.0], [8.542, 11.711, 2.0], [2.242, 0.781, 2.0], [4.057, 10.15, 2.0], [11.212, 3.904, 2.0], [7.634, 7.027, 2.0], [0.43, 5.992, 2.0], [4.008, 2.869, 2.0], [9.4, 9.115, 2.0], [5.822, 12.238, 2.0], [12.07, 1.307, 2.0], [1.338, 10.676, 2.0], [8.493, 4.43, 2.0], [4.915, 7.553, 2.0], [6.776, 9.623, 2.0], [10.354, 6.5, 2.0], [4.962, 0.254, 2.0], [1.384, 3.377, 2.0], [2.292, 8.062, 2.0], [5.869, 4.939, 2.0], [-1.286, 11.184, 2.0], [9.447, 1.816, 2.0], [0.907, 4.684, 4.127], [4.485, 1.562, 4.127], [9.877, 7.808, 4.127], [6.299, 10.93, 4.127], [5.392, 6.246, 4.127], [8.97, 3.123, 4.127], [1.814, 9.369, 4.127], [0.0, 0.0, 4.127], [3.627, 4.158, 4.127], [7.204, 1.035, 4.127], [0.049, 7.281, 4.127], [9.019, 10.404, 4.127], [0.956, 11.965, 4.127], [4.534, 8.842, 4.127], [11.689, 2.596, 4.127], [8.112, 5.719, 4.127], [7.158, 8.334, 4.127], [10.735, 5.211, 4.127], [3.58, 11.457, 4.127], [1.765, 2.088, 4.127], [2.673, 6.773, 4.127], [6.25, 3.65, 4.127], [-0.905, 9.896, 4.127], [9.828, 0.527, 4.127], [2.696, 3.123, 6.246], [6.274, 0.0, 6.246], [-0.882, 6.246, 6.246], [8.088, 9.369, 6.246], [7.181, 4.684, 6.349], [10.758, 1.561, 6.35], [3.603, 7.808, 6.35], [0.026, 10.931, 6.35], [-0.04, 3.704, 6.292], [3.538, 0.581, 6.292], [8.93, 6.826, 6.293], [5.353, 9.949, 6.293], [4.484, 5.176, 6.262], [8.062, 2.053, 6.263], [0.907, 8.299, 6.262], [9.876, 11.422, 6.263], [9.877, 4.194, 6.262], [0.907, 1.07, 6.262], [6.3, 7.316, 6.262], [2.722, 10.439, 6.262], [1.854, 5.666, 6.292], [5.431, 2.543, 6.293], [10.824, 8.788, 6.293], [7.246, 11.911, 6.293], [0.363, 2.39, 8.397], [2.179, 11.76, 8.397], [9.334, 5.514, 8.398], [5.755, 8.636, 8.397], [5.027, 3.855, 8.398], [8.606, 0.733, 8.397], [1.451, 6.979, 8.398], [10.42, 10.101, 8.398], [3.115, 1.945, 8.468], [4.932, 11.313, 8.468], [-0.46, 5.067, 8.468], [8.507, 8.19, 8.468], [7.711, 3.157, 8.393], [11.292, 0.034, 8.393], [4.135, 6.28, 8.392], [0.558, 9.404, 8.393], [10.225, 3.089, 8.393], [-0.506, 12.459, 8.393], [6.648, 6.211, 8.393], [3.071, 9.336, 8.393], [2.274, 4.302, 8.468], [5.854, 1.178, 8.468], [11.245, 7.424, 8.468], [7.667, 10.547, 8.468]], "held_atoms": [0, 1, 2, 3, 4, 5, 6, 7, 8, 9, 10, 11, 12, 13, 14, 15, 16, 17, 18, 19, 20, 21, 22, 23, 24, 25, 26, 27, 28, 29, 30, 31, 32, 33, 34, 35, 36, 37, 38, 39, 40, 41, 42, 43, 44, 45, 46, 47], "kicked_atoms": [80], "direction_of_the_kick": [0, 0, 1], "moves_of_over_0.2_Å_by_the_end_of_the_trial_at_5.949_eV": {"Si 80": [-0.59, 1.09, 4.68], "Si 81": [0.17, -0.14, -0.05], "Si 92": [-0.11, 0.23, -0.07]}}, "run_times": ["r²SCAN relaxation in VASP (96 atoms): 1,494 s on 32 vCPUs (AMD EPYC).", "single point in VASP (r²SCAN), 6 runs (95 to 96 atoms): 449 to 2,510 s each on 32 vCPUs (AMD EPYC, Intel Xeon).", "single points of a free atom or molecule in VASP, in several spin states (r²SCAN) (1 atoms): 33 s on 16 vCPUs (AMD EPYC).", "a leg of a r²SCAN trajectory in VASP, 15 runs (96 atoms): 2,882 to 14,382 s each on 32 vCPUs (AMD EPYC, Intel Xeon).", "single points in VASP (r²SCAN, r²SCAN+rVV10, PBEsol, RPBE), 2 runs (95 to 96 atoms): 491 to 814 s each on 32 vCPUs (AMD EPYC, Intel Xeon).", "single points of a free atom or molecule in VASP, in several spin states (r²SCAN, r²SCAN+rVV10, PBEsol, RPBE) (1 atoms): 51 s on 16 vCPUs (AMD EPYC).", "r²SCAN single point in VASP, with Bader's charges by critic2 (96 atoms): 591 s on 32 vCPUs (AMD EPYC)."]}